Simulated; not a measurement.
{"formula": "Bi(SeO3)Cl", "space_group": "P2_12_12_1", "property": "elastic stiffness", "method": {"name": "r²SCAN, from the stresses under strains of about 1% with the atoms relaxed, at 0 K", "program": "dft", "known_error": "In our tests of r²SCAN on semiconductors and insulators without moments, the bulk modulus was typically 6% from the measured one (167 crystals), and the shear modulus 4%, mostly too high (57)."}, "notes": ["The constants are the independent ones, in Voigt's notation, with x along a and y in the plane of a and b.", "The first three moduli are a polycrystal's, as Hill's means of Reuss's and Voigt's bounds, and they give the sound speeds and the Debye temperature. The hydrostatic bulk modulus is a single crystal's, in the limit of zero pressure. The minimum conductivity is Cahill's estimate of what vibrations alone would carry in the same solid fully disordered, at high temperature, and isn't the crystal's.", "An elastically stable crystal can still have unstable vibrations.", "The values leave out spin–orbit coupling.", "The remaining notes are on the crystal's structure and ground state.", "With spin–orbit coupling a gap in r²SCAN is usually too narrow, so it needn't be nearer the real one than the gap without."], "caution": "Some of these results are doubtful; see the notes after them.", "structure": {"cell": {"a": 6.537, "b": 7.998, "c": 8.651}, "sites": [["Bi", "4a", 0.0347, 0.1947, 0.3274], ["Se", "4a", 0.1546, 0.0935, 0.9494], ["Cl", "4a", 0.2477, 0.5175, 0.8553], ["O", "4a", 0.1174, 0.8887, 0.3531], ["O", "4a", 0.1693, 0.8789, 0.9653], ["O", "4a", 0.2346, 0.1549, 0.1286]], "relaxed_in": "r²SCAN", "starting_structure": "a calculated one from the Materials Project"}, "values": {"bulk_modulus_GPa": 23.7, "shear_modulus_GPa": 17.9, "young_modulus_GPa": 42.9, "poisson_ratio": 0.2, "elastically_stable": true, "elastic_constants_GPa": {"C11": 22.8, "C12": 11.8, "C13": 20.0, "C22": 67.8, "C23": 17.1, "C33": 49.6, "C44": 27.1, "C55": 24.5, "C66": 21.0}, "density_g_per_cm3": 5.45, "hydrostatic_bulk_modulus_GPa": 20.9, "bulk_modulus_bounds_GPa": [20.9, 26.4], "shear_modulus_bounds_GPa": [15.2, 20.6], "universal_anisotropy_index": 2.1, "bulk_over_shear_modulus": 1.32, "young_moduli_along_x_y_z_GPa": [14.3, 60.3, 31.3], "linear_compressibilities_along_x_y_z_per_TPa": [38.0, 7.58, 2.24], "longitudinal_sound_speed_km_per_s": 2.95, "transverse_sound_speed_km_per_s": 1.81, "mean_sound_speed_km_per_s": 2.0, "debye_temperature_K": 224, "minimum_lattice_thermal_conductivity_W_per_m_K": 0.52}, "ground_state": {"method": "r²SCAN", "program": "dft", "energy_above_hull_meV_per_atom": 0, "magnetic_order": "none"}, "notes_on_the_results": {"notes": ["The crystal is so anisotropic that its polycrystal's shear modulus, and what follows from that, is only a rough guide.", "The remaining notes are on the crystal's structure and ground state.", "Without spin–orbit coupling, a wide gap in r²SCAN of an oxide of Bi is typically within about 10% of the measured edge of absorption."]}, "run_times": {"this_property": ["r²SCAN relaxation in a fixed cell for the elastic constants, 7 runs (24 atoms, 54 k-points): from 24 s (3 steps) to 64 s (8 steps) on 16 vCPUs (AMD EPYC), summing to 6.1 min."]}}